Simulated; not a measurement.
{"series": "Ions by the loss of H from SiHIₙ, in the gas", "what_changes": "the number of I ligands, n", "about": "These values are gathered from the members' own records, and the series may have further members that aren't given here. A pair of members is compared in the methods that have both. The methods disagree on it if two put it in opposite orders, each by more than any stated margin, and it's otherwise too close to tell if one is within that margin. Signs are counted likewise. A percentage is null where the mean size is within the margin. Agreement between methods doesn't show that they're right.", "quantities": [{"quantity": "the threshold at 0 K of dissociative attachment, with the electron on what is lost, in eV", "methods_and_checks": ["A threshold is the least energy that an electron has to bring for the parts at rest, with no barrier or resonance calculated, and a negative one means that the step gives out energy. Single points in PySCF, in a triple-zeta basis with diffuse functions (quadruple zeta for CCSD(T)), on ωB97X-D3(BJ) structures, with a shared spin–orbit shift and, unless the value is vertical, zero-point energy. A member may never have been made. Each ion has the lowest form that any start reached. Other isomers weren't searched for, and may lie lower. Thresholds of attachment aren't checked against measurements."], "members": [{"member": "e⁻ + SiH → Si + H⁻", "ωB97M-V": 2.33, "PBE0-D3(BJ)": 2.39, "r²SCAN-D4": 2.32, "B2GP-PLYP-D3(BJ)": 2.48, "CCSD(T)": 2.33}, {"member": "e⁻ + SiHI → SiI + H⁻", "ωB97M-V": 2.33, "PBE0-D3(BJ)": 2.31, "r²SCAN-D4": 2.23, "B2GP-PLYP-D3(BJ)": 2.44, "CCSD(T)": 2.32}, {"member": "e⁻ + SiHI2 → SiI2 + H⁻", "ωB97M-V": 1.24, "PBE0-D3(BJ)": 1.57, "r²SCAN-D4": 1.6, "B2GP-PLYP-D3(BJ)": 1.58, "CCSD(T)": 1.38}], "agreement": {"margin": 0.05, "all methods": {"on_each_member's_sign": {"agree": 3, "disagree": 0}, "on_each_pair's_order": {"agree": 2, "disagree": 0, "too_close_to_tell": 1}}, "PBE0-D3(BJ) against ωB97M-V": {"on_each_member's_sign": {"agree": 3, "disagree": 0}, "on_each_pair's_order": {"agree": 2, "disagree": 0, "too_close_to_tell": 1}, "mean_difference": 0.123, "mean_absolute_difference_as_percent_of_the_mean_size": 6.9, "mean_absolute_difference_in_changes_between_members_as_percent_of_their_mean_size": 32.1}, "r²SCAN-D4 against ωB97M-V": {"on_each_member's_sign": {"agree": 3, "disagree": 0}, "on_each_pair's_order": {"agree": 2, "disagree": 0, "too_close_to_tell": 1}, "mean_difference": 0.0833, "mean_absolute_difference_as_percent_of_the_mean_size": 8.0, "mean_absolute_difference_in_changes_between_members_as_percent_of_their_mean_size": 42.2}, "B2GP-PLYP-D3(BJ) against ωB97M-V": {"on_each_member's_sign": {"agree": 3, "disagree": 0}, "on_each_pair's_order": {"agree": 2, "disagree": 0, "too_close_to_tell": 1}, "mean_difference": 0.2, "mean_absolute_difference_as_percent_of_the_mean_size": 10.2, "mean_absolute_difference_in_changes_between_members_as_percent_of_their_mean_size": 21.1}, "CCSD(T) against ωB97M-V": {"on_each_member's_sign": {"agree": 3, "disagree": 0}, "on_each_pair's_order": {"agree": 2, "disagree": 0, "too_close_to_tell": 1}, "mean_difference": 0.0433, "mean_absolute_difference_as_percent_of_the_mean_size": 2.5, "mean_absolute_difference_in_changes_between_members_as_percent_of_their_mean_size": 13.8}}}, {"quantity": "the threshold at 0 K of dissociative ionisation, in eV", "methods_and_checks": ["A threshold is the least energy that an electron has to bring for the parts at rest, with no barrier or resonance calculated, and a negative one means that the step gives out energy. Single points in PySCF, in a triple-zeta basis with diffuse functions (quadruple zeta for CCSD(T)), on ωB97X-D3(BJ) structures, with a shared spin–orbit shift and, unless the value is vertical, zero-point energy. A member may never have been made. Each ion has the lowest form that any start reached. Other isomers weren't searched for, and may lie lower. The check that follows covers only the members that are marked as within it. On 16 measured thresholds of dissociative ionisation (of halomethanes, three hydrides and three carbonyls), ωB97M-V is off by a mean of 0.25 eV (2.1%), which passes the limit of 3% that was set beforehand, as do its trends."], "members": [{"member": "e⁻ + SiH → Si⁺ + H + 2 e⁻", "ωB97M-V": 10.99, "PBE0-D3(BJ)": 11.17, "r²SCAN-D4": 11.3, "B2GP-PLYP-D3(BJ)": 10.99, "CCSD(T)": 11.16}, {"member": "e⁻ + SiHI → SiI⁺ + H + 2 e⁻", "ωB97M-V": 10.18, "PBE0-D3(BJ)": 10.22, "r²SCAN-D4": 10.26, "B2GP-PLYP-D3(BJ)": 10.1, "CCSD(T)": 10.22}, {"member": "e⁻ + SiHI2 → SiI2⁺ + H + 2 e⁻", "ωB97M-V": 10.76, "PBE0-D3(BJ)": 10.73, "r²SCAN-D4": 10.74, "B2GP-PLYP-D3(BJ)": 10.67, "CCSD(T)": 10.78}], "agreement": {"margin": 0.05, "all methods": {"on_each_member's_sign": {"agree": 3, "disagree": 0}, "on_each_pair's_order": {"agree": 3, "disagree": 0}}, "PBE0-D3(BJ) against ωB97M-V": {"on_each_member's_sign": {"agree": 3, "disagree": 0}, "on_each_pair's_order": {"agree": 3, "disagree": 0}, "mean_difference": 0.0633, "mean_absolute_difference_as_percent_of_the_mean_size": 0.8, "mean_absolute_difference_in_changes_between_members_as_percent_of_their_mean_size": 25.9}, "r²SCAN-D4 against ωB97M-V": {"on_each_member's_sign": {"agree": 3, "disagree": 0}, "on_each_pair's_order": {"agree": 3, "disagree": 0}, "mean_difference": 0.123, "mean_absolute_difference_as_percent_of_the_mean_size": 1.3, "mean_absolute_difference_in_changes_between_members_as_percent_of_their_mean_size": 40.7}, "B2GP-PLYP-D3(BJ) against ωB97M-V": {"on_each_member's_sign": {"agree": 3, "disagree": 0}, "on_each_pair's_order": {"agree": 3, "disagree": 0}, "mean_difference": -0.0567, "mean_absolute_difference_as_percent_of_the_mean_size": 0.5, "mean_absolute_difference_in_changes_between_members_as_percent_of_their_mean_size": 11.1}, "CCSD(T) against ωB97M-V": {"on_each_member's_sign": {"agree": 3, "disagree": 0}, "on_each_pair's_order": {"agree": 3, "disagree": 0}, "mean_difference": 0.0767, "mean_absolute_difference_as_percent_of_the_mean_size": 0.7, "mean_absolute_difference_in_changes_between_members_as_percent_of_their_mean_size": 18.5}}}, {"quantity": "the threshold at 0 K of dissociative attachment, with the electron on what remains, in eV", "methods_and_checks": ["A threshold is the least energy that an electron has to bring for the parts at rest, with no barrier or resonance calculated, and a negative one means that the step gives out energy. Single points in PySCF, in a triple-zeta basis with diffuse functions (quadruple zeta for CCSD(T)), on ωB97X-D3(BJ) structures, with a shared spin–orbit shift and, unless the value is vertical, zero-point energy. A member may never have been made. Each ion has the lowest form that any start reached. Other isomers weren't searched for, and may lie lower. Thresholds of attachment aren't checked against measurements."], "members": [{"member": "e⁻ + SiH → Si⁻ + H", "ωB97M-V": 1.82, "PBE0-D3(BJ)": 1.53, "r²SCAN-D4": 1.48, "B2GP-PLYP-D3(BJ)": 1.73, "CCSD(T)": 1.64}, {"member": "e⁻ + SiHI → SiI⁻ + H", "ωB97M-V": 1.67, "PBE0-D3(BJ)": 1.32, "r²SCAN-D4": 1.28, "B2GP-PLYP-D3(BJ)": 1.51, "CCSD(T)": 1.52}, {"member": "e⁻ + SiHI2 → SiI2⁻ + H", "ωB97M-V": 0.29, "PBE0-D3(BJ)": 0.29, "r²SCAN-D4": 0.37, "B2GP-PLYP-D3(BJ)": 0.34, "CCSD(T)": 0.32}], "agreement": {"margin": 0.05, "all methods": {"on_each_member's_sign": {"agree": 3, "disagree": 0}, "on_each_pair's_order": {"agree": 3, "disagree": 0}}, "PBE0-D3(BJ) against ωB97M-V": {"on_each_member's_sign": {"agree": 3, "disagree": 0}, "on_each_pair's_order": {"agree": 3, "disagree": 0}, "mean_difference": -0.213, "mean_absolute_difference_as_percent_of_the_mean_size": 16.9, "mean_absolute_difference_in_changes_between_members_as_percent_of_their_mean_size": 22.9}, "r²SCAN-D4 against ωB97M-V": {"on_each_member's_sign": {"agree": 3, "disagree": 0}, "on_each_pair's_order": {"agree": 3, "disagree": 0}, "mean_difference": -0.217, "mean_absolute_difference_as_percent_of_the_mean_size": 21.4, "mean_absolute_difference_in_changes_between_members_as_percent_of_their_mean_size": 30.7}, "B2GP-PLYP-D3(BJ) against ωB97M-V": {"on_each_member's_sign": {"agree": 3, "disagree": 0}, "on_each_pair's_order": {"agree": 3, "disagree": 0}, "mean_difference": -0.0667, "mean_absolute_difference_as_percent_of_the_mean_size": 7.9, "mean_absolute_difference_in_changes_between_members_as_percent_of_their_mean_size": 13.7}, "CCSD(T) against ωB97M-V": {"on_each_member's_sign": {"agree": 3, "disagree": 0}, "on_each_pair's_order": {"agree": 3, "disagree": 0}, "mean_difference": -0.1, "mean_absolute_difference_as_percent_of_the_mean_size": 9.5, "mean_absolute_difference_in_changes_between_members_as_percent_of_their_mean_size": 13.7}}}]}